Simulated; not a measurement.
{"formula": "Y5Co2Te2", "space_group": "Cmcm", "property": "magnetic ordering temperature, exchange couplings and magnons", "method": {"name": "r²SCAN linear response, with a classical Monte Carlo", "program": "The DFT code and UppASD 6.0.2"}, "notes": ["The spins are turned slightly, with all the electrons free to relax, and the energy is mapped on E = −Σ J e·e over pairs of unit vectors, so a positive J favours parallel spins.", "The Curie–Weiss temperature is much rougher than an ordering temperature, and can have the wrong sign where couplings compete.", "A coupling's neighbours are the number of such pairs that an atom of its first site has, on average.", "An element's sites are numbered as they come in the structure.", "The values leave out spin–orbit coupling.", "The remaining notes are on the crystal's structure and ground state.", "r²SCAN+rVV10 can give a metal moments that are too large, or that the real one lacks, and can choose the wrong order."], "caution": "Some of these results are doubtful; see the notes after them.", "structure": {"cell": {"a": 3.956, "b": 15.111, "c": 14.981}, "sites": [["Y", "4c", 0, 0.1037, 0.25], ["Y", "8f", 0, 0.2442, 0.6269], ["Y", "8f", 0, 0.4614, 0.1205], ["Co", "4c", 0, 0.3272, 0.25], ["Co", "4c", 0, 0.9029, 0.25], ["Te", "8f", 0, 0.1168, 0.0389]], "relaxed_in": "r²SCAN+rVV10", "starting_structure": "a calculated one from the Materials Project"}, "values": {"curie_temperature_K": null, "mean_field_temperature_K": 886, "curie_weiss_temperature_K": 885, "model_keeps_the_order": true, "magnon_bandwidth_meV": 694, "mean_spins_with_what_they_induce_μB": {"Co1": 1.24, "Co2": 1.21}, "chief_couplings": [{"pair": "Co1–Co2", "distance_Å": 2.29, "neighbours": 2, "J_meV": 94.3}, {"pair": "Co1–Co2", "distance_Å": 8.76, "neighbours": 4, "J_meV": -3.0}, {"pair": "Co1–Co2", "distance_Å": 9.16, "neighbours": 4, "J_meV": 1.4}, {"pair": "Co1–Co1", "distance_Å": 3.96, "neighbours": 2, "J_meV": 12.8}, {"pair": "Co2–Co2", "distance_Å": 3.96, "neighbours": 2, "J_meV": 18.3}]}, "ground_state": {"method": "r²SCAN+rVV10", "program": "dft", "energy_above_hull_meV_per_atom": 0, "magnetic_order": "ferrimagnetic"}, "notes_on_the_results": {"notes": ["In this calculation it is a metal. The moments on Y1 (0.56 μB), Y2 (0.32 μB) and Y3 (0.39 μB) count as induced, and not as spins. Induced moments are by Hirshfeld's partitioning. The spins of Co1 are given the atoms' own moments, by Hirshfeld's partitioning, since the DFT code's figure for the moment that turns with each is much smaller, or of the other sign. The magnons depend on that choice, and are rough.", "All of one atom's couplings add up to: Co1 +229, Co2 +229 meV. The model fades them out between 12 and 24 Å, and each sum is of the faded ones, though the chief couplings are given whole.", "This order isn't quite stable in the model, but cooling it in UppASD finds nothing that is lower by a thousandth of its energy.", "In a classical Monte Carlo (UppASD) it orders at 247 K, against 886 K in mean field. Its couplings of over a twentieth of the strongest join the spins only into chains. The Monte Carlo's figure then rests on what little holds the order together, and on the shape of the sample that was simulated, so it isn't given as a value. Whether and where the real crystal orders would also depend on quantum fluctuations and on the anisotropy, which is left out.", "The magnons are from linear spin-wave theory without anisotropy, and some spins twist almost freely, at least in one direction, so no stiffness is given for the long waves. The higher magnons would be broadened by the electrons' spin flips.", "The response is on a k-mesh of 324 points, with a smearing of 0.1 eV.", "A metal's distant couplings converge slowly. In our test on 142 metals of up to 16 atoms, by the force theorem, a k-mesh 1.5 times as fine, with the couplings faded out by 36 Å, changed the mean-field temperature by a median 1%. It changed those stiffnesses and magnon speeds that we would give as values by a median 3%, and one in ten by over 14%, and it reversed the order's stability against small turns in 9 of the metals."]}, "run_times": {"this_property": ["r²SCAN single point (18 atoms, 48 k-points, spin-polarised, light settings): 68 s on 4 vCPUs (Intel Xeon).", "r²SCAN single point with exchange couplings (18 atoms, 324 k-points, spin-polarised): 36 min on 16 vCPUs (Intel Xeon).", "UppASD, classical Heisenberg Monte Carlo temperature scan with the model's ground state and spin waves (4 spins and 1,032 couplings per cell, supercells of some thousands of spins): 6.2 min on 2 vCPUs (AMD EPYC).", "Together these used 9.8 vCPU-hours."]}}